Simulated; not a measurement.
{"material": "amorphous SiO₂/largely crystalline HfO₂ with an oxide layer of 75% Ca and 25% Sc", "family": "dipole layers between amorphous silica and largely crystalline hafnia", "design": {"dopant": "Ca", "codopant": "Sc", "share": 25}, "added_cations_1e14_per_cm2": {"Ca": 5.44, "Sc": 1.81}, "method": "Learned potentials made this structure. NEP89 quenched the two films, and PET-MAD relaxed them, and then, with every mass set to 25 u, melted the middle of the stack at 5000 K, held it at 3200 K for 4.5 ps, cooled it to 1400 K in 9 ps and then to 100 K, and relaxed it. r²SCAN at 500 eV (PAW, Γ point, dipole correction) then relaxed it for up to 12 steps, towards 0.12 eV/Å. Atoms tagged 0 stayed where the potentials put them, and those tagged 2 moved as one body. The undoped stacks' and crystalline oxides' values were calculated beforehand in the DFT code, with the same PAW files. A threshold shift is the vacuum step of a blank, which is the same stack with a layer of HfO₂, less this stack's.", "check_against_measurements": "This method missed its check: for six elements, differences between mean shifts were 0.32 V off, where 0.25 was allowed and predicting no change gives 0.44. That supports a large change's direction, and not its size. The other quantities are unchecked. No measured shift was compared for Ca. Measured with Sc alone, in other stacks: −0.05 V for a whole film of its oxide, with fixed charge taken out (Adachi et al., ECS Transactions 11(4), 157, 2007).", "limits": "There is no silicon channel, gate metal or fixed charge, and the layer was put at the interface by hand. The potentials have no explicit long-range electrostatics. PET-MAD's energies favour large dipoles more than r²SCAN's do, so it probably exaggerates differences between layers. The slab's free faces can set its gap. The melt's height is fixed by an assumed volume for each oxide, which the added thickness mostly repeats.", "note": "This is one small glass. Its step scatters from glass to glass by 0.6 to 1.2 V, depending on the layer, so only the mean of many is a prediction. A state's shares are as the DFT code divides it among the atoms, and another division would give other shares.", "zero_of_the_shifts": "The blank only adds HfO₂ to HfO₂, which should shift nothing, yet its vacuum step lies 0.26 ± 0.05 V from that of the stack with no layer, for an unknown cause. So the zero of these shifts is unsure by about that much, and those from the blank were mostly more negative than the measured ones.", "threshold_shift_of_all_cells_V": {"mean": -0.64, "standard_error": 0.078, "cells": 128, "mean_from_the_stack_with_no_layer": -0.376}, "r2SCAN": {"vacuum_step_hafnia_less_silica_eV": -0.991, "slab_gap_eV": 4.255, "highest_filled_state_shares": {"O": 0.95, "Si": 0.0, "Hf": 0.05, "Ca": 0.0, "Sc": 0.0}, "lowest_empty_state_shares": {"O": 0.58, "Si": 0.22, "Hf": 0.09, "Ca": 0.07, "Sc": 0.05}, "threshold_shift_V": -1.395, "largest_force_left_eV_per_angstrom": 0.046, "dopants": {"Ca": {"effective_coordination_number": 4.14, "oxygen_bond_angstrom": 2.349, "share_of_its_oxygens_on_Si": 0.5, "share_of_its_oxygens_on_Hf": 0.71}, "Sc": {"effective_coordination_number": 4.12, "oxygen_bond_angstrom": 2.028, "share_of_its_oxygens_on_Si": 0.78, "share_of_its_oxygens_on_Hf": 0.56}}, "Si_O_Si_bridges": 40, "oxygens_on_one_Si": 16, "O_O_bonds": 0}, "structure_from_the_learned_potentials": {"cell_angstrom": [10.5, 10.5, 29.0], "elements": "O Si Si Si O O O Si O O O Si Si O Si O Si Si Si O Si O O Si O O O Si Si O O O O O Si O O Si O O Si O O O O Si O O Si O O O O Si O Si O O O Si Si O O Si O O O O O O O O Hf O O Hf O O O O Hf O O Hf Hf O Hf O O O Hf O Hf O O O O O Hf O Hf O O O Hf O O Hf O O Hf Hf O O Hf O O O O Hf Hf O O O O Hf O Hf O O Hf O O O Hf O O O Hf O Hf O O Hf O O O Ca O Ca Sc Ca O Ca O Ca O O O Ca Sc", "tags": "11100011111001000110111001011001110001011000001100101011000001110010000121212211121221122211111221212111221211112122221122111122221211222222112111111111111111111", "positions_angstrom": [[4.756, 0.695, 14.03], [5.302, 5.129, 13.446], [6.322, 7.457, 9.322], [1.159, 3.825, 6.114], [6.919, 7.622, 6.13], [6.469, 1.469, 6.351], [5.22, 2.051, 16.03], [10.469, 4.999, 11.518], [0.403, 1.258, 13.026], [9.983, 0.765, 10.176], [3.011, 7.795, 10.518], [8.874, 3.632, 6.439], [10.361, 4.846, 8.615], [10.191, 5.214, 16.726], [3.841, 4.795, 5.918], [1.033, 4.197, 7.701], [7.846, 0.888, 7.028], [9.008, 10.205, 9.474], [3.796, 9.233, 10.254], [4.77, 3.497, 5.519], [7.639, 6.423, 11.913], [1.425, 2.222, 10.753], [1.962, 6.255, 14.95], [8.081, 8.376, 7.014], [1.217, 0.791, 8.351], [6.791, 5.359, 12.782], [1.856, 8.238, 7.532], [9.354, 6.646, 16.993], [1.123, 0.819, 9.973], [8.982, 2.022, 6.733], [10.392, 9.069, 8.983], [5.091, 3.528, 13.64], [5.357, 8.474, 10.057], [7.65, 7.869, 12.668], [2.26, 1.358, 7.248], [3.602, 4.779, 7.517], [3.718, 9.927, 8.741], [9.702, 0.785, 14.008], [2.317, 4.683, 5.325], [9.187, 5.887, 12.048], [5.11, 10.052, 12.905], [7.567, 8.204, 8.573], [1.594, 2.268, 6.099], [10.159, 4.002, 5.488], [4.715, 6.122, 5.596], [6.066, 3.047, 6.402], [4.12, 5.898, 12.605], [8.349, 9.428, 10.744], [0.318, 7.854, 8.007], [0.245, 6.421, 8.781], [1.966, 10.11, 10.6], [8.157, 9.908, 6.472], [10.131, 4.307, 10.099], [4.162, 3.597, 8.459], [0.141, 3.786, 12.584], [7.961, 9.437, 12.312], [7.372, 3.883, 5.878], [3.384, 2.216, 8.06], [7.768, 0.681, 8.614], [3.17, 9.232, 7.365], [5.41, 7.195, 6.606], [3.94, 4.205, 9.934], [7.052, 6.483, 10.421], [1.183, 2.493, 12.338], [5.585, 6.609, 8.121], [2.811, 0.039, 6.472], [5.1, 8.589, 13.582], [9.612, 7.793, 6.886], [8.996, 4.578, 7.762], [4.389, 8.449, 6.674], [5.712, 3.369, 7.974], [8.5, 6.362, 18.381], [4.239, 10.456, 23.246], [6.052, 6.347, 17.273], [5.712, 10.457, 21.861], [2.872, 0.173, 19.489], [2.947, 8.714, 23.618], [8.232, 6.955, 21.667], [7.066, 8.783, 19.705], [1.889, 8.753, 19.933], [1.76, 5.006, 16.431], [8.235, 3.456, 21.668], [2.247, 6.473, 17.659], [4.24, 3.457, 23.249], [6.824, 5.209, 22.152], [3.99, 2.004, 19.55], [3.411, 2.596, 14.753], [5.707, 6.958, 21.859], [0.14, 1.706, 23.669], [0.14, 8.708, 23.671], [6.928, 10.497, 18.667], [1.744, 5.243, 20.069], [5.591, 3.295, 19.593], [6.666, 1.608, 19.967], [6.69, 5.1, 20.074], [2.986, 10.458, 21.66], [5.387, 8.705, 23.674], [4.128, 4.439, 18.763], [9.491, 3.456, 23.249], [8.734, 0.371, 18.319], [1.573, 5.211, 22.147], [1.578, 1.662, 20.085], [6.714, 10.402, 12.628], [4.435, 10.343, 18.27], [1.577, 1.708, 22.146], [0.456, 6.96, 21.856], [8.514, 6.729, 15.601], [6.827, 1.707, 22.154], [4.63, 7.43, 19.339], [1.389, 3.119, 15.34], [6.511, 6.894, 19.121], [2.786, 6.955, 19.467], [5.711, 3.458, 21.862], [6.728, 3.558, 18.006], [1.576, 8.709, 22.144], [0.46, 10.458, 21.855], [0.138, 5.208, 23.671], [5.385, 5.208, 23.675], [3.646, 4.167, 16.032], [2.488, 3.435, 19.502], [9.489, 6.957, 23.248], [8.238, 10.451, 21.668], [3.671, 8.682, 15.819], [1.471, 0.068, 17.964], [7.077, 3.956, 15.338], [1.034, 1.582, 16.671], [2.984, 3.459, 21.664], [9.494, 10.454, 23.248], [8.198, 5.209, 23.622], [8.2, 1.709, 23.623], [3.425, 7.446, 14.192], [2.944, 5.213, 23.618], [6.457, 9.847, 16.681], [10.39, 0.418, 15.448], [6.825, 8.707, 22.152], [2.98, 6.966, 21.662], [0.459, 3.459, 21.856], [2.948, 1.71, 23.617], [4.236, 6.959, 23.247], [5.388, 1.707, 23.674], [5.61, 4.524, 16.584], [2.747, 0.987, 15.868], [8.198, 8.706, 23.625], [4.575, 10.431, 16.283], [1.27, 5.925, 11.449], [2.611, 2.789, 12.956], [8.512, 1.852, 14.191], [8.686, 4.232, 19.13], [10.232, 7.977, 17.247], [9.061, 4.661, 14.672], [3.193, 5.8, 10.828], [6.569, 7.77, 15.451], [9.193, 9.878, 13.273], [10.156, 9.392, 19.033], [5.219, 5.972, 14.834], [1.035, 8.378, 11.604], [4.278, 10.15, 11.538], [1.301, 3.231, 17.9], [1.99, 8.542, 13.557], [1.251, 8.821, 15.854], [6.525, 2.22, 14.519]]}, "structure_after_r2SCAN": {"cell_angstrom": [10.5, 10.5, 29.0], "elements": "O Si Si Si O O O Si O O O Si Si O Si O Si Si Si O Si O O Si O O O Si Si O O O O O Si O O Si O O Si O O O O Si O O Si O O O O Si O Si O O O Si Si O O Si O O O O O O O O Hf O O Hf O O O O Hf O O Hf Hf O Hf O O O Hf O Hf O O O O O Hf O Hf O O O Hf O O Hf O O Hf Hf O O Hf O O O O Hf Hf O O O O Hf O Hf O O Hf O O O Hf O O O Hf O Hf O O Hf O O O Ca O Ca Sc Ca O Ca O Ca O O O Ca Sc", "tags": "11100011111001000110111001011001110001011000001100101011000001110010000121212211121221122211111221212111221211112122221122111122221211222222112111111111111111111", "positions_angstrom": [[4.753, 0.47, 14.046], [5.324, 4.907, 13.424], [6.336, 7.432, 9.321], [1.159, 3.825, 6.114], [6.919, 7.622, 6.13], [6.469, 1.469, 6.351], [5.301, 1.808, 16.019], [10.499, 4.91, 11.515], [0.474, 1.129, 12.988], [9.986, 0.747, 10.182], [3.034, 7.753, 10.518], [8.874, 3.632, 6.439], [10.361, 4.846, 8.615], [10.239, 4.878, 16.683], [3.841, 4.795, 5.918], [1.033, 4.197, 7.701], [7.846, 0.888, 7.028], [9.006, 10.198, 9.475], [3.804, 9.196, 10.244], [4.77, 3.497, 5.519], [7.644, 6.296, 11.885], [1.463, 2.17, 10.746], [2.018, 6.02, 14.964], [8.081, 8.376, 7.014], [1.217, 0.791, 8.351], [6.788, 5.226, 12.738], [1.856, 8.238, 7.532], [9.406, 6.304, 16.982], [1.124, 0.777, 9.972], [8.982, 2.022, 6.733], [10.392, 9.069, 8.983], [5.164, 3.298, 13.608], [5.373, 8.452, 10.048], [7.699, 7.748, 12.619], [2.26, 1.358, 7.248], [3.602, 4.779, 7.517], [3.718, 9.927, 8.741], [9.799, 0.601, 13.976], [2.317, 4.683, 5.325], [9.181, 5.743, 12.007], [5.127, 9.866, 12.899], [7.567, 8.204, 8.573], [1.594, 2.268, 6.099], [10.159, 4.002, 5.488], [4.715, 6.122, 5.596], [6.066, 3.047, 6.402], [4.13, 5.694, 12.6], [8.32, 9.407, 10.717], [0.318, 7.854, 8.007], [0.245, 6.421, 8.781], [1.962, 10.059, 10.593], [8.157, 9.908, 6.472], [10.179, 4.246, 10.079], [4.162, 3.597, 8.459], [0.196, 3.695, 12.58], [7.992, 9.319, 12.291], [7.372, 3.883, 5.878], [3.384, 2.216, 8.06], [7.768, 0.681, 8.614], [3.17, 9.232, 7.365], [5.41, 7.195, 6.606], [3.946, 4.181, 9.936], [7.055, 6.418, 10.39], [1.235, 2.396, 12.337], [5.585, 6.609, 8.121], [2.811, 0.039, 6.472], [5.115, 8.369, 13.495], [9.612, 7.793, 6.886], [8.996, 4.578, 7.762], [4.389, 8.449, 6.674], [5.712, 3.369, 7.974], [8.566, 5.986, 18.37], [4.336, 10.029, 23.238], [6.121, 5.982, 17.289], [5.809, 10.03, 21.853], [2.945, -0.229, 19.467], [3.044, 8.287, 23.61], [8.329, 6.529, 21.659], [7.137, 8.39, 19.667], [1.968, 8.356, 19.917], [1.805, 4.7, 16.383], [8.332, 3.03, 21.66], [2.307, 6.088, 17.67], [4.336, 3.03, 23.241], [6.92, 4.783, 22.145], [4.063, 1.592, 19.547], [3.465, 2.312, 14.72], [5.804, 6.531, 21.851], [0.237, 1.28, 23.661], [0.237, 8.281, 23.664], [7.002, 10.11, 18.644], [1.838, 4.822, 20.069], [5.676, 2.882, 19.585], [6.746, 1.198, 19.952], [6.774, 4.686, 20.068], [3.083, 10.031, 21.652], [5.484, 8.279, 23.666], [4.219, 4.003, 18.709], [9.588, 3.03, 23.241], [8.805, -0.004, 18.312], [1.67, 4.784, 22.139], [1.655, 1.244, 20.066], [6.738, 10.254, 12.68], [4.54, 9.992, 18.265], [1.674, 1.282, 22.138], [0.552, 6.533, 21.848], [8.553, 6.421, 15.604], [6.924, 1.28, 22.146], [4.696, 7.0, 19.338], [1.414, 2.795, 15.316], [6.589, 6.49, 19.137], [2.851, 6.553, 19.472], [5.808, 3.031, 21.854], [6.798, 3.169, 17.994], [1.673, 8.282, 22.136], [0.557, 10.032, 21.847], [0.235, 4.782, 23.664], [5.482, 4.781, 23.667], [3.678, 3.869, 15.99], [2.571, 3.027, 19.484], [9.586, 6.531, 23.241], [8.334, 10.024, 21.66], [3.778, 8.404, 15.814], [1.553, -0.315, 17.916], [7.125, 3.685, 15.328], [1.109, 1.268, 16.662], [3.081, 3.032, 21.657], [9.591, 10.028, 23.24], [8.295, 4.783, 23.614], [8.297, 1.282, 23.616], [3.473, 7.21, 14.183], [3.041, 4.786, 23.61], [6.539, 9.568, 16.625], [10.48, 0.142, 15.387], [6.922, 8.281, 22.144], [3.077, 6.54, 21.655], [0.556, 3.033, 21.848], [3.045, 1.283, 23.609], [4.333, 6.532, 23.239], [5.485, 1.28, 23.667], [5.647, 4.163, 16.601], [2.847, 0.732, 15.905], [8.295, 8.28, 23.617], [4.653, 10.162, 16.291], [1.277, 5.869, 11.453], [2.668, 2.674, 12.95], [8.62, 1.676, 14.187], [8.767, 3.838, 19.099], [10.298, 7.62, 17.262], [9.116, 4.334, 14.654], [3.204, 5.76, 10.828], [6.602, 7.457, 15.503], [9.274, 9.731, 13.194], [10.238, 9.045, 19.049], [5.232, 5.707, 14.834], [1.066, 8.329, 11.646], [4.286, 10.079, 11.549], [1.366, 2.887, 17.896], [2.044, 8.33, 13.584], [1.317, 8.519, 15.898], [6.594, 1.976, 14.492]]}, "run_times": ["melt and quench of 2 cells with the learned potential PET-MAD, 64 runs (161 atoms): 2,062 to 7,058 s each on 4 vCPUs (AMD EPYC, Intel Xeon).", "r²SCAN relaxation, 128 runs (161 atoms): 92 to 856 s each on 16 vCPUs (AMD EPYC, Intel Xeon).", "HSE06 single point, 4 runs (161 atoms): 427 to 442 s each on 16 vCPUs (AMD EPYC)."]}